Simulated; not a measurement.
{"formula": "La2O(CN2)2", "space_group": "C2/c", "property": "effective masses", "method": {"name": "r²SCAN without spin–orbit coupling or phonons, as the bare bands' conductivity masses, averaged over each edge's carriers at 300 K", "program": "The DFT code and BoltzTraP2 26.3.1", "known_error": "In our tests against HSE06 with spin–orbit coupling, r²SCAN's mean masses were 8% off for the electrons of 12 semiconductors and 13% off for the holes of nine, which were mostly too light."}, "notes": ["A carrier's mass is the harmonic mean over directions.", "The distance to the next band is the least at one k-point, among the states within 0.1 eV of the edge.", "Coordinates of k are in the reciprocal axes of the conventional cell.", "The remaining notes are on the crystal's structure and ground state.", "The gap in r²SCAN is typically 20 to 30% too narrow, by our tests."], "values": {"electron_mass_mₑ": 1.7, "electron_masses_by_direction_mₑ": {"at 16° from the normal to the ab plane": 1.1, "at 16° from a": 1.6, "along b": 3.6}, "electron_density_of_states_mass_mₑ": 2.7, "effective_density_of_conduction_states_at_300_K_per_cm3": 1.1e+20, "conduction_bottom_at": "near k = (0.23, 0, −0.33)", "distance_to_the_next_conduction_band_eV": 0.19, "hole_mass_mₑ": 2.0, "hole_masses_by_direction_mₑ": {"at 3° from the normal to the ab plane": 1.0, "along b": 3.7, "at 3° from a": 4.0}, "hole_density_of_states_mass_mₑ": 5.1, "effective_density_of_valence_states_at_300_K_per_cm3": 2.9e+20, "valence_top_at": "zone-boundary point k = (0.5, 0.5, −0.5)", "distance_to_the_next_valence_band_eV": 0.0}, "structure": {"cell": {"a": 13.54, "b": 6.261, "c": 6.108, "beta": 104.75}, "sites": [["La", "8f", 0.1006, 0.2145, 0.0753], ["C", "8f", 0.1526, 0.2737, 0.6116], ["O", "4e", 0, 0.974, 0.25], ["N", "8f", 0.0922, 0.3823, 0.4704], ["N", "8f", 0.2084, 0.1583, 0.7524]], "relaxed_in": "r²SCAN", "starting_structure": "a measured one from the Crystallography Open Database"}, "ground_state": {"method": "r²SCAN", "program": "dft", "energy_above_hull_meV_per_atom": 0, "magnetic_order": "none"}, "run_times": {"this_property": ["r²SCAN single point with band energies, 5 runs (18 atoms, 48 k-points): from 5 s (bands at 66 k-points) to 20 s (bands at 285 k-points) on 16 vCPUs (AMD EPYC), summing to 72 s.", "r²SCAN single point with band energies, 2 runs (18 atoms, 48 k-points): 8 s (bands at 1 k-point) and 10 s (bands at 33 k-points) on 4 vCPUs (AMD EPYC).", "BoltzTraP2, band interpolation and Boltzmann transport (18 atoms, 7 bands, 611 irreducible k-points): 30 s on 4 vCPUs (Intel Xeon).", "Together these used 22 vCPU-minutes."]}}